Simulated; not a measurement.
{"formula": "Y2Sn", "space_group": "P-62m", "property": "orbital make-up of the electronic states", "method": {"name": "r²SCAN, with Löwdin's projections of the states", "program": "our DFT code", "known_error": "In our tests on 61 crystals, our DFT code and VASP agreed within 0.05 eV on a centre and 1 point on a share nine times in ten, but another choice of orbitals often changes a share by 10 to 60% of itself, and typically moves a centre by 0.1 eV, or by 0.3 for an early metal's d and 0.7 for a metal's p."}, "notes": ["Our DFT code projects the states on free atoms' orbitals, made orthogonal by Löwdin's method, and our own script averages over energy, so counts and shares are approximate.", "A shell's centre is the mean energy of the middle 80% of its filled states, over all its element's atoms, and its marks are the means around their 10% and 90% points. Its count includes its share of the bonds, so a formally empty shell has one too.", "Energies are from the Fermi level, and states are counted down to −17 eV. A shell may have gaps between its marks, so its centre is a mean and needn't be a level. Weight in a distant band can pull a mark far out, and the centre too.", "Densities of states are of both spins, and are converged to about 5%, except beside narrow peaks and in dips. Those at the Fermi level are averaged over about 0.1 eV, so beside a steep edge they take in its tail.", "The rest of the states lies in shells that aren't named, such as most elements' outer s, or in no orbital, as between the atoms. Most metals' empty p shells aren't projected on, so their neighbours' counts and shares take in part of that weight.", "The d shell of Y is wide enough to take in part of the neighbours' states, so its weight in the filled states and at the Fermi level can be too high.", "These states are calculated without spin–orbit coupling, which would split Sn 5p.", "The remaining notes are on the crystal's structure and ground state.", "r²SCAN can give a metal moments that are too large, or that the real one lacks, and can choose the wrong order."], "values": {"filled_shells": {"Y 4d": {"electrons_per_atom": 2.0, "centre_eV": -1.64, "lower_mark_eV": -5.0, "upper_mark_eV": -0.4}, "Sn 5s": {"electrons_per_atom": 1.3, "centre_eV": -7.55, "lower_mark_eV": -8.1, "upper_mark_eV": -6.3}, "Sn 5p": {"electrons_per_atom": 3.2, "centre_eV": -2.18, "lower_mark_eV": -3.5, "upper_mark_eV": -1.2}}, "states_at_the_fermi_level_per_eV_per_atom": 0.35, "mean_states_per_eV_per_atom_in_ranges_from_the_fermi_level": {"−1.5 to 0 eV": 0.63, "−0.3 to 0 eV": 0.37, "0 to 0.3 eV": 0.51, "0 to 1.5 eV": 0.86}, "shares_at_the_fermi_level_percent": {"Y 4d": 82, "Sn 5p": 11, "Sn 5s": 1, "the rest": 6}, "states_at_the_fermi_level_per_eV_per_atom_of_its_element": {"Y 4d": 0.44, "Sn 5s": 0.01, "Sn 5p": 0.11}}, "structure": {"cell": {"a": 8.271, "c": 4.458}, "sites": [["Y", "3f", 0.409, 0, 0], ["Y", "3g", 0.7449, 0, 0.5], ["Sn", "1a", 0, 0, 0], ["Sn", "2d", "1/3", "2/3", 0.5]], "relaxed_in": "r²SCAN", "starting_structure": "a calculated one from the Open Quantum Materials Database"}, "ground_state": {"method": "r²SCAN", "program": "our DFT code", "energy_above_hull_meV_per_atom": 25, "magnetic_order": "ferromagnetic"}, "notes_on_the_results": {"notes": ["Within 1.5 eV of the Fermi level the density of states, per eV and atom and averaged over about 0.1 eV, is highest (1.18) at +1.00 eV. It stays above half of that from +0.18 to +1.43 eV. Within 1.5 eV of the Fermi level it is lowest (0.35) at +0.05 eV."]}, "run_times": {"this_property": ["Our DFT code, r²SCAN single point with density of states (9 atoms, 200 k-points, 1,215-point k-mesh for the density of states, spin-polarised): 1.8 min on 16 vCPUs (Intel Xeon)."]}}